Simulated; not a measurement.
{"formula": "SrB4O7", "space_group": "Pmn2_1", "property": "relaxed structure and ground state", "method": {"name": "r²SCAN+D4", "program": "dft", "in_general": "The crystal is relaxed with density functional theory in a plane-wave PAW code, using r²SCAN+D4, with spin. That is r²SCAN, a meta-GGA functional, with the D4 correction for dispersion forces. DFT starts from a learned potential's guess (PET-MAD or PET-OMat) where that lies near the starting structure, and from the starting structure too where the guess goes far. A few collinear magnetic orders are tried wherever a moment survives, and the relaxation keeps the starting symmetry unless such an order lowers it. All this is at 0 K, for perfectly ordered crystals, without zero-point energy, spin–orbit coupling or a Hubbard U. D4 adds an attraction between pairs of atoms, whose strength goes by their elements, their numbers of neighbours and their estimated charges, and a term for triples. For many elements the pairs' strength can change abruptly with the number of neighbours, which put steps of up to 40 meV per atom in the energies of their measured crystals as we scaled the cells. Such steps turned up with Be, Na, Mg, K, Ca, Cr, Mn, Fe, Co, Ni, Rb, Sr, Tc, Ru, Pd, In, Sn, Cs, Ba, Eu, Re, Os, Tl and Pb, though seldom with some of them. Smaller ones, of up to about 7 meV per atom, also turned up with some of the other elements, most often Mo and W."}, "notes": ["The dispersion term of r²SCAN+D4 can change abruptly with an atom's number of neighbours. As we scaled measured crystals' cells, this put steps of up to 14 meV per atom in the energies of some with Sr. We didn't check this crystal or its elements' references for such a step. One could make its cell and energy wrong."], "structure": {"cell": {"a": 10.689, "b": 4.418, "c": 4.228}, "sites": [["Sr", "2a", 0, 0.2112, 0], ["B", "4b", 0.1216, 0.6739, 0.4686], ["B", "4b", 0.2491, 0.8216, 0.9929], ["O", "2a", 0, 0.774, 0.5745], ["O", "4b", 0.1354, 0.7253, 0.1315], ["O", "4b", 0.1409, 0.3564, 0.5407], ["O", "4b", 0.2228, 0.8672, 0.6354]], "relaxed_in": "r²SCAN+D4", "starting_structure": "a measured one from the Crystallography Open Database", "before_relaxation": {"space_group": "Pmn2_1", "cell": {"a": 10.724, "b": 4.447, "c": 4.239}, "sites": [["Sr", "2a", 0, 0.212, 0], ["B", "4b", 0.122, 0.674, 0.469], ["B", "4b", 0.249, 0.821, 0.995], ["O", "2a", 0, 0.774, 0.576], ["O", "4b", 0.135, 0.726, 0.132], ["O", "4b", 0.141, 0.357, 0.541], ["O", "4b", 0.223, 0.868, 0.636]]}}, "values": {"volume_Å3_per_atom": 8.32, "density_g_per_cm3": 4.04, "formation_energy_eV_per_atom": -2.856, "band_gap_eV": 8.06, "least_direct_gap_eV": 8.43, "magnetic_order": "none"}, "measured": ["Measured at an unlisted temperature: a = 10.724 Å, b = 4.447 Å and c = 4.239 Å (Gaodeng Xuexiao Huaxue Xuebao 22, 154, 2001; COD 1532016). The relaxed volume is 1.2% smaller. In the measured cell, the relaxed fractional coordinates put every atom within 0.01 Å of its measured place."], "notes_on_the_results": {"notes": ["Relaxed SrB₄O₇: space group Pmn2_1, 24 atoms in the primitive cell, 8.32 Å³ per atom, 4.04 g/cm³", "Neighbours: Sr has 13 O at 2.54 to 3.10 Å [2 more O at 3.22 Å]. B1 and B2 have 4 O at 1.41 to 1.55 Å. O1 has 2 B at 1.44 Å (128° apart) and 3 Sr (1 at 2.64, 1 at 3.07 and 1 at 3.10 Å). O2 and O3 have 2 B at 1.41 to 1.45 Å (123 to 128° apart) and 2 Sr at 2.54 to 2.81 Å. O4 has 3 B (1 at 1.53 and 2 at 1.55 Å) and 1 Sr at 3.04 Å. The shortest Sr–B distance is 3.13 Å.", "Formation energy: −2.856 eV per atom, from fcc Sr (space group Fm-3m, ferromagnetic in r²SCAN+D4, unlike the real metal; the moments lower it by about 8 meV per atom), α-rhombohedral B (space group R-3m) and O₂ molecules.", "Magnetism: no moments survive from a start with parallel spins.", "Band gap (r²SCAN+D4): 8.06 eV, indirect, from a point near k = (0, 0.5, 0.41) to Γ. The least direct gap is 8.43 eV, at Γ. Here k is in the reciprocal axes of the conventional cell."]}, "run_times": {"this_calculation": ["r²SCAN+D4 single point, 2 runs (24 atoms): 24 s (60 k-points, spin-polarised) and 37 s (196 k-points) on 4 vCPUs (AMD EPYC).", "r²SCAN+D4 relaxation (24 atoms, 60 k-points, 6 steps): 6 s on 16 vCPUs (AMD EPYC).", "r²SCAN+D4 single point with band energies (24 atoms, 60 k-points, bands at 80 k-points): 13 s on 16 vCPUs (AMD EPYC).", "r²SCAN+D4 single point with band energies (24 atoms, 60 k-points, bands at 25 k-points): 20 s on 4 vCPUs (AMD EPYC).", "Together these used 10 vCPU-minutes."]}}